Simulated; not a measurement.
{"formula": "Nb6MoRu5", "space_group": "Immm", "property": "orbital make-up of the electronic states", "method": {"name": "r²SCAN, with Löwdin's projections of the states", "program": "our DFT code", "known_error": "In our tests on 61 crystals, our DFT code and VASP agreed within 0.05 eV on a centre and 1 point on a share nine times in ten, but another choice of orbitals often changes a share by 10 to 60% of itself, and typically moves a centre by 0.1 eV, or by 0.3 for an early metal's d and 0.7 for a metal's p."}, "notes": ["Our DFT code projects the states on free atoms' orbitals, made orthogonal by Löwdin's method, and our own script averages over energy, so counts and shares are approximate.", "A shell's centre is the mean energy of the middle 80% of its filled states, over all its element's atoms, and its marks are the means around their 10% and 90% points. Its count includes its share of the bonds, so a formally empty shell has one too.", "Energies are from the Fermi level, and states are counted down to −12 eV, or −17 for Nb 4d and Mo 4d. A shell may have gaps between its marks, so its centre is a mean and needn't be a level. Weight in a distant band can pull a mark far out, and the centre too.", "Densities of states are of both spins, and are converged to about 5%, except beside narrow peaks and in dips. Those at the Fermi level are averaged over about 0.1 eV, so beside a steep edge they take in its tail.", "The rest of the states lies in shells that aren't named, such as most elements' outer s, or in no orbital, as between the atoms. Most metals' empty p shells aren't projected on, so their neighbours' counts and shares take in part of that weight."], "values": {"filled_shells": {"Nb 4d": {"electrons_per_atom": 4.0, "centre_eV": -3.32, "lower_mark_eV": -5.2, "upper_mark_eV": -0.9}, "Mo 4d": {"electrons_per_atom": 5.4, "centre_eV": -2.84, "lower_mark_eV": -4.9, "upper_mark_eV": -1.3}, "Ru 4d": {"electrons_per_atom": 7.2, "centre_eV": -3.43, "lower_mark_eV": -5.0, "upper_mark_eV": -1.5}}, "states_at_the_fermi_level_per_eV_per_atom": 0.88, "mean_states_per_eV_per_atom_in_ranges_from_the_fermi_level": {"−1.5 to 0 eV": 0.46, "−0.3 to 0 eV": 0.69, "0 to 0.3 eV": 1.21, "0 to 1.5 eV": 1.41}, "shares_at_the_fermi_level_percent": {"Nb 4d": 55, "Ru 4d": 36, "Mo 4d": 2, "the rest": 7}, "states_at_the_fermi_level_per_eV_per_atom_of_its_element": {"Nb 4d": 0.98, "Mo 4d": 0.24, "Ru 4d": 0.76}}, "structure": {"cell": {"a": 4.428, "b": 6.453, "c": 13.343}, "sites": [["Nb", "4g", 0, 0.2439, 0], ["Nb", "8l", 0, 0.2543, 0.3352], ["Mo", "2b", 0, 0.5, 0.5], ["Ru", "2c", 0.5, 0.5, 0], ["Ru", "4i", 0, 0, 0.1752], ["Ru", "4j", 0.5, 0, 0.3372]], "relaxed_in": "r²SCAN", "starting_structure": "a calculated one from the Alexandria database"}, "ground_state": {"method": "r²SCAN", "program": "our DFT code", "energy_above_hull_meV_per_atom": 47, "magnetic_order": "none"}, "notes_on_the_results": {"notes": ["Within 1.5 eV of the Fermi level the density of states, per eV and atom and averaged over about 0.1 eV, is highest (1.67) at +0.75 eV. Within 1.5 eV of the Fermi level it is lowest (0.26) at −0.75 eV."]}, "run_times": {"this_property": ["Our DFT code, r²SCAN single point with density of states (12 atoms, 9×9×9 k-mesh, 16×16×16 k-mesh for the density of states): 91 s on 16 vCPUs (Intel Xeon)."]}}